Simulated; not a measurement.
{"what": "the O 1s XPS line, atom by atom", "series": ["the O 1s line in this stack, by the atom's bonds and depth, with typical atoms of the commonest and the most unlike bondings", "the core lines of monoclinic HfO₂(010) between electrodes, by the electrode", "the O 1s line of O in each bonding at an interface, from that of the monoclinic HfO₂(010) there, by the stack"], "stack": "monoclinic HfO₂(010) between Mo(110) electrodes with 5.6 more O per nm²", "model": "The clean cell has 255 atoms and an area of 107 Å², with sides of 10.6 and 10.2 Å. It repeats the electrode and the oxide with no vacuum, so it's a shorted capacitor with two interfaces, whose outer planes of metal are 21.5 Å apart. The electrode is 5 atomic planes of bcc Mo(110). It's strained by +2.5% and −1.0% in the plane, to fit the oxide, which has r²SCAN's lattice. The oxide has 6 O atoms beyond its formula for each interface. From interface 1 to 2, its planes of 8 cations have 14, 16, 16, 16, 16, 16, 16 and 14 O atoms before, between and after them. The learned potential PET-MAD annealed its faces from 2200 K, with springs that kept the electrode whole and the layers from mixing. r²SCAN took the lowest of 3 such stacks, tried 14 local disturbances on it (none of the last round lowered it by over 0.06 eV), and relaxed its atoms and period. It is one model, and a real interface has many structures.", "method": "XPS binding energies by ΔSCF in VASP 6.6.1, with plane waves to 420 eV and PAW potentials, in the meta-GGA r²SCAN, the meta-GGA LAK and the GGA PBEsol, each self-consistent. A binding energy is the total energy with one core electron taken from one atom, less the ground state's, with the atoms held. The valence electrons relax about the hole. The hole is spherical and has no spin, and the other core electrons are frozen, so there are no multiplets, spin–orbit splittings, satellites or widths. The structures were relaxed beforehand in our DFT code's r²SCAN. The runs have the one k-point (¼, ¼, 0), 0.2 eV of Gaussian smearing and no spin. The electron goes to the Fermi level, so the cell stays neutral. The hole's periodic images are removed by this study's own model of a Gaussian charge between grounded plates, with the oxide's calculated optical permittivity. The metal's electrons screen the hole, partly on its own atom, whose gain is counted in the bands within about 1 eV of the Fermi level. Holes are made only in the metal and within about 5.5 Å of it, since in so small a cell a further one and its images can pull the oxide's conduction band down to the Fermi level. The PAW files are Hf_sv_GW, Mo_sv and O. Where mixing didn't settle, a run went on by direct minimisation, and any error from FEXCP is that first try's.", "known_errors": "Against measurements, this study's HSE06 values (r²SCAN's at metals) were off on average by 0.32 eV (28.4%) in 55 shifts of atoms at interfaces or defects (with the right sign in 50 of the 51 of 0.3 eV or more), 0.33 eV (12.1%) in 16 shifts between layers (with the right sign in 16 of the 16 of 0.3 eV or more) and 0.42 eV (42% of a typical shift of 1 eV) in 38 lines counted from another element's or from a metal's Fermi level. Our marks are 25% with nine right signs in ten for each of the first two groups, and 0.5 eV for the third. By those, the first misses. Without GeO₂'s values, whose miss led us to change Ge's PAW file, the first group was 0.29 eV (26.6%) off, and the first misses. 49 more measured values have no calculated one. A measured peak's assignment to a bonding is itself often inferred, and some were measured on another shell, as Ga's and Ge's 3d. Of the shifts in the first two groups, O's 12 were 0.50 eV (32.1%) off. As a test of the frozen core, HSE06's shifts between gas molecules were set against all-electron ΔSCF in PySCF: O 1s was, on average over 15 shifts, 0.02 eV (1%) off. The oxide's binding energies include this model's interface dipole, and are probably too high: against 18 measurements, such stacks' barriers for electrons in our DFT code's HSE06 were 0.8 eV off on average (25%) with oxidised interfaces and 1.3 eV (42%) with stoichiometric ones, mostly too low. In r²SCAN, in two stacks on Ru, a 4 × 4 mesh of k-points lowered the metal's line by 0.12 to 0.13 eV, which can be most of a metal atom's shift, and six of the oxide's by up to 0.06 eV (6% of a shift of 1 eV). In four stacks, twice the area moved eight of the oxide's lines by −0.07 to +0.12 eV. It raised most those whose hole draws part of an electron into the oxide, as happens where the barrier is low. ", "conventions": "A shift is positive where the binding energy is higher, and counts from a layer's mean line in the clean stack: O 1s from that of the monoclinic HfO₂(010). A mean line is that of the layer's regular inner atoms, with their mean initial state and the mean screening of up to three of them. In the oxide they are those 3 to 5.5 Å from the metal, which screens them more than it would a thick film, and so unevenly that this zero is uncertain by a few tenths of an eV. A shift's initial-state part is that of the core's Kohn–Sham level in the ground state, and its final-state part is the rest, which comes from how the hole is screened. Each binding energy is calculated as a difference from the same line in a gas, and put on an absolute scale by the measured O 1s at 539.9 eV in H₂O (as given in Huang, J. Chem. Theory Comput., 20, 7990, 2024). A shift uses no measured value. Bader charges are our DFT code's, in r²SCAN, without the hole. Atoms keep their numbers in the clean stack. A depth counts from the plane that divides two layers, which an interface's own atoms can lie on either side of.", "mean_lines": [{"line": "O 1s", "layer": "monoclinic HfO₂(010)", "inner_atoms": 32, "of_which_a_hole_counts_in_the_mean": 3, "shift_eV": "the zero", "O 1s binding energy from the Fermi level, eV": {"r²SCAN": 531.07, "LAK": 531.02, "PBEsol": 531.17}, "standard_deviation_of_their_initial_state_shifts_in_PBEsol_eV": 0.3, "part of the line that is screening by the other layers, in the continuum model, eV": -0.29}], "atoms_with_a_hole": [{"atom": "O77", "place": "1.7 Å into the monoclinic HfO₂(010) from the electrode's outer plane at interface 1", "bonds_angstrom": {"Hf89": 2.178, "Mo66": 2.189, "Hf86": 2.217, "Mo70": 2.248}, "bader_charge": -1.32, "O 1s shift, eV": {"r²SCAN": -0.45, "LAK": -0.5, "PBEsol": -0.35}, "parts_of_PBEsol's_shift_eV": {"initial_state": 0.36, "final_state": -0.71}, "O 1s binding energy from the Fermi level, eV": {"r²SCAN": 530.62, "LAK": 530.52, "PBEsol": 530.82}, "its_gain_of_electrons_with_the_hole_in_r²SCAN": -0.01}, {"atom": "O79", "place": "1.9 Å into the monoclinic HfO₂(010) from the electrode's outer plane at interface 1", "bonds_angstrom": {"Mo64": 2.017, "Hf91": 2.041, "Hf84": 2.05}, "bond_angles_degrees": [106, 116, 134], "bader_charge": -1.29, "O 1s shift, eV": {"r²SCAN": -0.61, "LAK": -0.67, "PBEsol": -0.51}, "parts_of_PBEsol's_shift_eV": {"initial_state": -0.05, "final_state": -0.46}, "O 1s binding energy from the Fermi level, eV": {"r²SCAN": 530.47, "LAK": 530.35, "PBEsol": 530.66}, "its_gain_of_electrons_with_the_hole_in_r²SCAN": -0.02}, {"atom": "O248", "place": "2.1 Å into the monoclinic HfO₂(010) from the electrode's outer plane at interface 1", "bonds_angstrom": {"Hf89": 2.012, "Mo67": 2.137, "Hf85": 2.156}, "bond_angles_degrees": [97, 102, 121], "bader_charge": -1.28, "O 1s shift, eV": {"r²SCAN": -1.05, "LAK": -1.1, "PBEsol": -0.94}, "parts_of_PBEsol's_shift_eV": {"initial_state": -0.46, "final_state": -0.48}, "O 1s binding energy from the Fermi level, eV": {"r²SCAN": 530.03, "LAK": 529.92, "PBEsol": 530.23}, "its_gain_of_electrons_with_the_hole_in_r²SCAN": -0.03}, {"atom": "O95", "place": "3.9 Å into the monoclinic HfO₂(010) from the electrode's outer plane at interface 1", "bonds_angstrom": {"Hf87": 2.03, "Hf111": 2.036, "Hf91": 2.149}, "bond_angles_degrees": [105, 109, 145], "bader_charge": -1.33, "O 1s shift, eV": {"r²SCAN": -0.4, "LAK": -0.39, "PBEsol": -0.37}, "parts_of_PBEsol's_shift_eV": {"initial_state": -0.37, "final_state": 0.0}, "O 1s binding energy from the Fermi level, eV": {"r²SCAN": 530.68, "LAK": 530.63, "PBEsol": 530.8}, "its_gain_of_electrons_with_the_hole_in_r²SCAN": 0.0}, {"atom": "O103", "place": "4.3 Å into the monoclinic HfO₂(010) from the electrode's outer plane at interface 1", "bonds_angstrom": {"Hf115": 2.121, "Hf109": 2.206, "Hf87": 2.226, "Hf89": 2.242}, "bader_charge": -1.38, "O 1s shift, eV": {"r²SCAN": 0.07, "LAK": 0.06, "PBEsol": 0.08}, "parts_of_PBEsol's_shift_eV": {"initial_state": 0.03, "final_state": 0.05}, "O 1s binding energy from the Fermi level, eV": {"r²SCAN": 531.15, "LAK": 531.08, "PBEsol": 531.25}, "its_gain_of_electrons_with_the_hole_in_r²SCAN": 0.0}, {"atom": "O218", "place": "4.3 Å into the monoclinic HfO₂(010) from the electrode's outer plane at interface 2", "bonds_angstrom": {"Hf228": 2.121, "Hf206": 2.163, "Hf208": 2.239, "Hf234": 2.307}, "bader_charge": -1.38, "O 1s shift, eV": {"r²SCAN": 0.32, "LAK": 0.31, "PBEsol": 0.32}, "parts_of_PBEsol's_shift_eV": {"initial_state": 0.37, "final_state": -0.05}, "O 1s binding energy from the Fermi level, eV": {"r²SCAN": 531.4, "LAK": 531.33, "PBEsol": 531.49}, "its_gain_of_electrons_with_the_hole_in_r²SCAN": 0.0}, {"atom": "O242", "place": "1.6 Å into the monoclinic HfO₂(010) from the electrode's outer plane at interface 2", "bonds_angstrom": {"Hf232": 2.233, "Mo15": 2.267, "Hf231": 2.28, "Mo14": 2.321, "Mo3": 2.468}, "bader_charge": -1.33, "O 1s shift, eV": {"r²SCAN": -0.27, "LAK": -0.32, "PBEsol": -0.17}, "parts_of_PBEsol's_shift_eV": {"initial_state": 0.66, "final_state": -0.83}, "O 1s binding energy from the Fermi level, eV": {"r²SCAN": 530.81, "LAK": 530.7, "PBEsol": 531.0}, "its_gain_of_electrons_with_the_hole_in_r²SCAN": -0.01}, {"atom": "O236", "place": "1.4 Å outside the electrode's outer plane at interface 2", "bonds_angstrom": {"Hf228": 2.08, "Mo11": 2.11, "Mo4": 2.119, "Mo8": 2.339}, "bader_charge": -1.27, "O 1s shift, eV": {"r²SCAN": -0.21, "LAK": -0.32, "PBEsol": -0.06}, "parts_of_PBEsol's_shift_eV": {"initial_state": 0.72, "final_state": -0.78}, "O 1s binding energy from the Fermi level, eV": {"r²SCAN": 530.86, "LAK": 530.7, "PBEsol": 531.1}}], "agreement_of_the_functionals_on_those_shifts": {"margin": 0.1, "all methods": {"on_each_atom's_sign": {"agree": 6, "disagree": 0, "too_close_to_tell": 2}, "on_each_pair's_order": {"agree": 24, "disagree": 0, "too_close_to_tell": 4}}, "LAK against r²SCAN": {"on_each_atom's_sign": {"agree": 7, "disagree": 0, "too_close_to_tell": 1}, "on_each_pair's_order": {"agree": 24, "disagree": 0, "too_close_to_tell": 4}, "mean_difference": -0.0413, "mean_absolute_difference_as_percent_of_the_mean_size": 10.4, "mean_absolute_difference_in_changes_between_atoms_as_percent_of_their_mean_size": 8.7}, "PBEsol against r²SCAN": {"on_each_atom's_sign": {"agree": 6, "disagree": 0, "too_close_to_tell": 2}, "on_each_pair's_order": {"agree": 26, "disagree": 0, "too_close_to_tell": 2}, "mean_difference": 0.075, "mean_absolute_difference_as_percent_of_the_mean_size": 17.8, "mean_absolute_difference_in_changes_between_atoms_as_percent_of_their_mean_size": 12.7}}, "PBEsol's initial-state shifts of all the O atoms, with no hole": [{"layer": "monoclinic HfO₂(010)", "bonded_to": "three Hf", "atoms": 48, "mean_eV": -0.25, "range_eV": [-0.5, -0.04]}, {"layer": "monoclinic HfO₂(010)", "bonded_to": "four Hf", "atoms": 48, "mean_eV": 0.24, "range_eV": [0.03, 0.55]}, {"layer": "monoclinic HfO₂(010)", "bonded_to": "two Hf and one Mo", "atoms": 5, "mean_eV": -0.28, "range_eV": [-0.48, -0.05]}, {"layer": "monoclinic HfO₂(010)", "bonded_to": "two Hf and two Mo", "atoms": 14, "mean_eV": 0.3, "range_eV": [0.1, 0.51]}, {"layer": "monoclinic HfO₂(010)", "bonded_to": "three Mo and two Hf", "atoms": 2, "mean_eV": 0.65, "range_eV": [0.64, 0.66]}, {"layer": "monoclinic HfO₂(010)", "bonded_to": "three Mo and one Hf", "atoms": 7, "mean_eV": 0.71, "range_eV": [0.61, 0.83]}], "median minutes for one hole on 32 CPUs, with each functional starting from the last one's orbitals": {"PBEsol": 14.2, "r²SCAN": 7.6, "LAK": 10.9}, "run_times": ["single points of the ground state in VASP, in PBEsol, then r²SCAN, then LAK (255 atoms): 2,354 s on 32 vCPUs (AMD EPYC).", "single points with a core hole in VASP, in PBEsol, then r²SCAN, then LAK, 8 runs (255 atoms): 1,213 to 2,428 s each on 32 vCPUs (AMD EPYC)."]}